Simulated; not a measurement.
{"formula": "V6Ru5Ir", "space_group": "P2/m", "property": "Bader charges", "method": {"name": "r²SCAN, with Bader's analysis of the density", "program": "our DFT code", "known_error": "In our tests on over 100 crystals, our DFT code's and VASP's mean charges of an element differed by 0.01 e in the median, and by about 0.3 e at most, in perchlorates, where our DFT code's match a calculation with all the electrons."}, "notes": ["Sites are numbered by element in the order of the structure's list, and are given only where an element's atoms differ by 0.05 e or more.", "A Bader charge is not an oxidation state: in a salt it's usually smaller, and in an alloy it also counts how the atoms share the space.", "Our own script averages the atoms' charges, and gives any maximum of the density on a bond between two like atoms of a non-metal or metalloid to those atoms.", "Electrons between the atoms, as in an electride, count as an atom's unless the density has a maximum there.", "The values leave out spin–orbit coupling.", "The remaining notes are on the crystal's structure and ground state.", "r²SCAN can give a metal moments that are too large, or that the real one lacks, and can choose the wrong order."], "caution": "The crystal's structure or ground state is in some doubt; see the notes after the results.", "values": {"mean_charges_e": {"V": 1.11, "Ru": -1.03, "Ir": -1.49}, "charges_of_unlike_sites_e": {"V1": 1.19, "V2": 1.07, "Ru1": -0.89, "Ru2": -1.13, "Ru3": -1.01}, "mean_basin_volumes_Å3": {"V": 9.3, "Ru": 17.3, "Ir": 19.7}}, "structure": {"cell": {"a": 4.346, "b": 5.769, "c": 6.645, "beta": 103.81}, "sites": [["V", "2i", 0, 0.2469, 0], ["V", "4o", 0.369, 0.2492, 0.646], ["Ru", "1d", 0.5, 0, 0], ["Ru", "2m", 0.1124, 0, 0.3138], ["Ru", "2n", 0.1116, 0.5, 0.3125], ["Ir", "1e", 0.5, 0.5, 0]], "relaxed_in": "r²SCAN", "starting_structure": "a calculated one from the Alexandria database"}, "ground_state": {"method": "r²SCAN", "program": "our DFT code", "energy_above_hull_meV_per_atom": 27, "magnetic_order": "antiferromagnetic"}, "notes_on_the_results": {"notes": ["The remaining notes are on the crystal's structure and ground state.", "The crystal's relaxation began in space group Cmmm with 12 atoms in the primitive cell, and didn't keep that symmetry.", "Against the structure on which the magnetic orders were first compared, the lowest one's relaxation strains the crystal by up to 4.7% and shifts atoms by up to 0.20 Å."]}, "run_times": {"this_property": ["Our DFT code, r²SCAN single point with Bader charges (24 atoms, 294 k-points, spin-polarised): 74 s on 16 vCPUs (AMD EPYC)."]}}